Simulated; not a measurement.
{"formula": "Cr2Al", "space_group": "I4/mmm", "property": "vacancy", "of": {"defect": "Al vacancy", "ends_as": "Cr on Al's site beside a vacancy of Cr", "charge": 0}, "method": {"name": "r²SCAN supercell, relaxed in a fixed cell", "program": "dft", "known_error": "In 25 pure metals the vacancy's energy was 0.3 eV from the measured one on average and up to 1.1 eV off; no alloy or metallic compound was checked, and of magnetic compounds only two oxides, whose O vacancies were 0.3 and 0.9 eV too high."}, "notes": ["Those differ slightly, which adds to the error of any difference between the runs, and can by itself fail a check.", "It is in an antiferromagnetic supercell of 60 atoms that repeats every 9.5 Å.", "In the compound the chemical potential of Al is at most its element's, and wherever it is lower, the vacancy costs less by as much.", "The remaining notes are on the crystal's structure and ground state.", "r²SCAN can give a metal moments that are too large, or that the real one lacks, and can choose the wrong order."], "caution": "Some of these results are doubtful; see the notes after them.", "values": {"formation_energy_with_its_atom_put_in_its_element_eV": 2.01, "the_same_with_no_atom_moved_eV": 3.21, "element_as": "fcc Al (space group Fm-3m)", "change_of_net_moment_muB": 0.3}, "structure": {"cell": {"a": 3.01, "c": 8.852}, "sites": [["Cr", "4e", 0, 0, 0.3253], ["Al", "2a", 0, 0, 0]], "relaxed_in": "r²SCAN", "starting_structure": "a calculated one from the Materials Project"}, "ground_state": {"method": "r²SCAN", "program": "dft", "energy_above_hull_meV_per_atom": null, "magnetic_order": "antiferromagnetic"}, "notes_on_the_results": {"notes": ["Relaxing moves the nearest atoms: 10 Cr by between 2.85 Å inwards and 0.07 Å outwards; 4 Al by 0.04 Å inwards. One Cr atom moves into the empty site and leaves its own, so the defect is an antisite beside a vacancy of Cr. The distances that shorten by 0.4 Å or more, to under 3.6 Å, are 4 Cr–Cr from 4.91 to 2.61 Å, 1 Cr–Cr from 5.76 to 2.91 Å and 4 Al–Cr from 4.17 to 2.97 Å.", "The defect shifts the Fermi level of so small a cell, so the energy can lie 0.5 eV above a lone defect's.", "A learned potential (PET-OMat) gave DFT its first guess, and found no other low minimum by pushing the atoms around this vacancy. The potential also relaxed nearby atoms of other elements into the empty site. Only its lowest result was a further starting structure for DFT, with one Cr moved in from 2.9 Å away. That led to the lowest form. A form with the site still empty could persist behind a barrier, which wasn't calculated. Such a search can miss a still lower form. Also relaxed: the same site from its first guess, 1.08 eV higher (its largest move is Cr's 0.06 Å)."]}, "run_times": {"this_property": ["The learned potential PET-OMat, relaxations of a supercell with a vacancy (59 atoms, 1 defect position): 28 s on 16 vCPUs (Intel Xeon).", "r²SCAN relaxation in a fixed cell (59 atoms, 3×3×3 k-mesh, spin-polarised, 4 steps): 65 s on 16 vCPUs (Intel Xeon).", "r²SCAN single point, 2 runs (6 atoms, spin-polarised): 9 s (270 k-points) and 37 s (1,800 k-points) on 4 vCPUs (AMD EPYC).", "r²SCAN single point, 2 runs (59 atoms, spin-polarised): 89 s (3×3×3 k-mesh) and 4.4 min (180 k-points) on 16 vCPUs (Intel Xeon).", "r²SCAN relaxation in a fixed cell, 2 runs (3×3×3 k-mesh, spin-polarised, 5 steps): 2.5 min (59 atoms) and 7.5 min (60 atoms) on 16 vCPUs (Intel Xeon).", "r²SCAN single point (59 atoms, 3×3×3 k-mesh, spin-polarised): 9.5 min on 16 vCPUs (Intel Xeon).", "r²SCAN single point, 2 runs (59 atoms, spin-polarised): 2.9 min (3×3×3 k-mesh) and 15 min (180 k-points) on 16 vCPUs (Intel Xeon).", "Together these used 12 vCPU-hours.", "Its runs, timed or not, include those on the perfect crystal, but not any shared ones behind its element's energy.", "Besides those, the learned potential PET-OMat, relaxations with an atom of another element moved into the empty site: 5 min on 16 vCPUs (Intel Xeon), for 64 vacancies at once."]}}